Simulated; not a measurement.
{"material": "amorphous SiO₂/largely crystalline HfO₂ with an oxide layer of 50% Al and 50% Ta, at 10.9×10¹⁴ cations/cm²", "family": "thinner and thicker dipole layers between amorphous silica and largely crystalline hafnia", "design": {"dopant": "Ta", "codopant": "Al", "share": 50, "cations": 12}, "added_cations_1e14_per_cm2": {"Al": 5.44, "Ta": 5.44}, "method": "Learned potentials made this structure. NEP89 quenched the two films, and PET-MAD relaxed them, and then, with every mass set to 25 u, melted the middle of the stack at 5000 K, held it at 3200 K for 4.5 ps, cooled it to 1400 K in 9 ps and then to 100 K, and relaxed it. r²SCAN at 500 eV (PAW, Γ point, dipole correction) then relaxed it for up to 12 steps, towards 0.12 eV/Å. Atoms tagged 0 stayed where the potentials put them, and those tagged 2 moved as one body. The undoped stacks' and crystalline oxides' values were calculated beforehand in the DFT code, with the same PAW files. A threshold shift is the vacuum step of a blank, which is the same stack with a layer of HfO₂, less this stack's. The blank's layer has as many cations as this one. What HSE06 adds to the blank is taken from a blank with eight. No cell was tested for whether bonds still join the silica to the hafnia.", "check_against_measurements": "At this dose the method failed its check. With La, Al and Y, mean shifts from the blank were 0.37 V off, where predicting no shift gives 0.29, though the three came out in the measured order. From the stack with no layer, which wasn't the check's zero, they were 0.20 V off. The measured values were interpolated or scaled from other doses, and the other elements and quantities are unchecked at this one. Measured with Al alone, in other stacks: +40 mV for each 10¹⁴/cm² (Suarez-Segovia et al., IEEE Electron Device Letters), and +0.12 V for 0.56 nm of its oxide (Zheng et al., IEEE Transactions on Electron Devices, 2022). Measured with Ta alone, in other stacks: about +0.1 V from a cap of unknown dose (Sato et al., VLSI Symposium 2008).", "limits": "There is no silicon channel, gate metal or fixed charge, and the layer was put at the interface by hand. The potentials have no explicit long-range electrostatics. PET-MAD's energies favour large dipoles more than r²SCAN's do, so it probably exaggerates differences between layers. The slab's free faces can set its gap. The melt's height is fixed by an assumed volume for each oxide, which the added thickness mostly repeats.", "note": "This is one small glass. Its step scatters from glass to glass by 0.6 to 1.2 V, depending on the layer, so only the mean of many is a prediction. A state's shares are as the DFT code divides it among the atoms, and another division would give other shares.", "zero_of_the_shifts": "The blank only adds HfO₂ to HfO₂, which should shift nothing, yet its vacuum step lies 0.41 ± 0.05 V from that of the stack with no layer, for an unknown cause. So the zero of these shifts is unsure by about that much, and those from the blank were mostly more negative than the measured ones.", "threshold_shift_of_all_cells_V": {"mean": 0.024, "standard_error": 0.073, "cells": 128, "mean_from_the_stack_with_no_layer": 0.434}, "r2SCAN": {"vacuum_step_hafnia_less_silica_eV": -1.684, "slab_gap_eV": 4.231, "highest_filled_state_shares": {"O": 0.95, "Si": 0.0, "Hf": 0.05, "Ta": 0.0, "Al": 0.0}, "lowest_empty_state_shares": {"O": 0.34, "Si": 0.0, "Hf": 0.15, "Ta": 0.5, "Al": 0.01}, "threshold_shift_V": 0.433, "largest_force_left_eV_per_angstrom": 0.079, "dopants": {"Al": {"effective_coordination_number": 4.05, "oxygen_bond_angstrom": 1.785, "share_of_its_oxygens_on_Si": 0.24, "share_of_its_oxygens_on_Hf": 0.48}, "Ta": {"effective_coordination_number": 4.99, "oxygen_bond_angstrom": 1.944, "share_of_its_oxygens_on_Si": 0.07, "share_of_its_oxygens_on_Hf": 0.64}}, "Si_O_Si_bridges": 44, "oxygens_on_one_Si": 8, "O_O_bonds": 0}, "structure_from_the_learned_potentials": {"cell_angstrom": [10.5, 10.5, 31.0], "elements": "O O O O Si O O Si Si Si O O Si O O O O Si Si O O O O O Si Si O Si O O O O O Si Si Si O Si Si Si Si O O O O O O Si O O O O O O O O O O Si Si Si O O Si O O Si O O O Si O O O Hf O O Hf O O O Hf O O Hf O Hf Hf O O O O Hf Hf Hf O O O Hf Hf O O O O O O O Hf Hf Hf Hf O O Hf Hf O O O O Hf O O Hf Hf O Hf O Hf O O O Hf O O O O O O Hf O O O O O O O O O O O Ta O O O Al Ta O Ta Al O Al Al Al O O O O O O Ta Ta O Ta O O O O Al O O", "tags": "010010111110011101101110100110101000000001110010011010100001000001101110212112121222212221121112211222222211111112221111121121121212121222221211111111111111111111111111111111111111", "positions_angstrom": [[6.782, 2.084, 7.689], [9.329, 8.364, 10.822], [2.41, 1.189, 8.487], [6.141, 0.869, 5.45], [1.04, 6.148, 12.238], [6.708, 7.78, 6.718], [5.194, 6.859, 12.495], [0.008, 1.939, 11.147], [10.277, 4.908, 9.942], [6.567, 6.109, 11.845], [3.854, 4.644, 12.383], [4.824, 8.987, 5.571], [7.979, 6.825, 7.136], [5.089, 2.246, 12.176], [4.334, 6.138, 10.265], [0.941, 5.743, 10.685], [10.348, 5.186, 8.371], [2.476, 0.438, 9.939], [8.484, 7.216, 10.039], [9.706, 1.882, 8.092], [1.472, 1.294, 10.868], [8.217, 8.856, 13.204], [8.92, 5.684, 10.394], [5.014, 4.557, 7.887], [5.264, 0.825, 11.374], [10.426, 5.354, 6.756], [1.465, 5.712, 6.304], [0.793, 4.421, 14.668], [2.087, 9.398, 9.555], [2.702, 5.34, 8.582], [10.328, 3.386, 10.424], [10.083, 3.88, 6.2], [5.863, 9.334, 17.392], [9.359, 0.531, 8.926], [7.016, 2.098, 6.077], [4.957, 0.007, 6.178], [5.346, 5.989, 5.628], [6.513, 0.741, 8.546], [1.21, 9.049, 8.21], [5.143, 7.518, 6.238], [9.977, 2.309, 6.545], [6.995, 7.147, 10.692], [0.198, 9.5, 13.054], [1.109, 4.813, 13.115], [9.336, 6.486, 6.261], [7.905, 10.429, 8.565], [3.848, 0.336, 10.766], [2.366, 6.455, 7.455], [0.948, 1.643, 6.211], [5.95, 10.346, 12.402], [6.158, 1.128, 10.055], [7.331, 5.355, 7.325], [10.325, 7.064, 12.786], [8.602, 1.874, 5.737], [4.215, 3.542, 10.073], [1.222, 7.476, 8.0], [6.362, 3.542, 5.676], [3.753, 7.246, 7.101], [2.174, 0.802, 6.891], [3.851, 6.186, 11.837], [5.979, 4.816, 6.606], [10.334, 9.829, 8.485], [5.356, 10.391, 7.775], [4.13, 4.898, 9.203], [1.809, 9.721, 6.862], [2.498, 6.92, 12.241], [4.881, 3.69, 11.556], [3.577, 0.885, 6.07], [9.427, 0.925, 10.474], [6.269, 4.569, 11.423], [9.568, 8.494, 12.436], [8.545, 7.534, 8.456], [7.613, 5.593, 23.724], [7.686, 6.123, 20.24], [2.361, 6.712, 24.021], [2.313, 7.091, 21.922], [9.638, 4.51, 21.667], [9.363, 1.46, 24.022], [6.214, 3.895, 20.827], [7.61, 8.119, 23.532], [9.151, 2.782, 16.645], [4.111, 4.128, 25.12], [4.103, 2.872, 23.537], [5.861, 8.084, 25.483], [2.36, 1.463, 24.022], [6.033, 7.246, 18.662], [5.863, 6.71, 24.015], [4.11, 9.377, 25.118], [2.364, 5.278, 25.55], [8.904, 3.53, 19.548], [9.328, 9.585, 21.788], [0.608, 8.118, 23.534], [7.499, 8.124, 21.377], [2.453, 0.817, 20.077], [5.956, 2.412, 19.211], [5.864, 5.276, 25.544], [0.609, 2.869, 23.539], [2.448, 9.649, 21.207], [9.212, 6.121, 16.316], [5.862, 1.461, 24.02], [9.362, 2.833, 25.492], [2.359, 8.085, 25.49], [5.861, 0.025, 25.547], [2.362, 0.027, 25.548], [4.111, 0.346, 23.728], [7.611, 2.868, 23.536], [3.991, 5.102, 19.727], [9.632, 5.675, 19.822], [8.043, 3.316, 21.458], [0.783, 3.15, 21.492], [4.172, 8.501, 21.57], [6.981, 0.426, 15.191], [6.154, 4.306, 18.341], [0.611, 9.374, 25.119], [7.612, 9.373, 25.117], [9.362, 0.023, 25.549], [1.67, 0.293, 14.753], [0.098, 9.501, 19.551], [4.176, 1.74, 19.618], [9.116, 0.398, 20.305], [9.445, 7.101, 21.696], [7.612, 0.344, 23.73], [4.187, 8.415, 18.188], [2.277, 0.652, 16.688], [9.36, 8.082, 25.487], [0.516, 8.414, 21.349], [2.239, 1.733, 21.869], [7.613, 4.127, 25.117], [10.004, 7.78, 15.561], [9.36, 5.276, 25.546], [0.812, 6.897, 19.891], [0.612, 4.125, 25.123], [2.226, 7.936, 14.716], [5.86, 2.836, 25.488], [4.507, 6.027, 15.003], [0.612, 0.342, 23.729], [0.613, 5.591, 23.73], [2.36, 2.836, 25.494], [9.363, 6.71, 24.017], [4.103, 8.121, 23.534], [9.434, 1.815, 21.884], [4.11, 5.595, 23.729], [7.33, 1.56, 20.428], [5.845, 9.448, 21.446], [2.988, 10.095, 18.376], [6.636, 1.47, 17.497], [10.238, 1.988, 12.698], [7.817, 9.241, 19.698], [4.111, 0.814, 16.147], [9.674, 0.598, 15.15], [8.466, 0.98, 16.512], [9.958, 4.958, 17.821], [7.261, 6.484, 16.07], [3.244, 7.234, 17.107], [5.704, 0.331, 16.452], [10.263, 2.967, 18.211], [9.077, 7.398, 18.166], [6.124, 6.798, 14.61], [10.079, 8.935, 17.924], [2.255, 4.541, 21.844], [7.365, 8.49, 18.123], [6.865, 9.806, 13.743], [2.913, 6.519, 15.576], [0.87, 9.535, 16.822], [1.064, 2.866, 14.923], [7.34, 6.085, 13.273], [0.572, 1.761, 19.933], [1.714, 5.311, 15.646], [5.881, 8.602, 14.614], [0.771, 8.994, 14.855], [2.369, 5.734, 20.459], [8.537, 9.608, 17.18], [5.872, 5.546, 19.664], [5.748, 6.899, 21.751], [1.437, 2.191, 17.606], [9.753, 4.873, 14.944], [3.653, 7.554, 19.886], [0.4, 1.465, 14.173], [1.004, 4.368, 19.71], [9.339, 1.135, 18.32]]}, "structure_after_r2SCAN": {"cell_angstrom": [10.5, 10.5, 31.0], "elements": "O O O O Si O O Si Si Si O O Si O O O O Si Si O O O O O Si Si O Si O O O O O Si Si Si O Si Si Si Si O O O O O O Si O O O O O O O O O O Si Si Si O O Si O O Si O O O Si O O O Hf O O Hf O O O Hf O O Hf O Hf Hf O O O O Hf Hf Hf O O O Hf Hf O O O O O O O Hf Hf Hf Hf O O Hf Hf O O O O Hf O O Hf Hf O Hf O Hf O O O Hf O O O O O O Hf O O O O O O O O O O O Ta O O O Al Ta O Ta Al O Al Al Al O O O O O O Ta Ta O Ta O O O O Al O O", "tags": "010010111110011101101110100110101000000001110010011010100001000001101110212112121222212221121112211222222211111112221111121121121212121222221211111111111111111111111111111111111111", "positions_angstrom": [[6.782, 2.084, 7.689], [9.324, 8.395, 10.862], [2.41, 1.189, 8.487], [6.141, 0.869, 5.45], [1.085, 6.184, 12.259], [6.708, 7.78, 6.718], [5.226, 6.884, 12.499], [0.044, 1.946, 11.15], [10.308, 4.917, 9.95], [6.598, 6.129, 11.859], [3.866, 4.683, 12.383], [4.824, 8.987, 5.571], [7.979, 6.825, 7.136], [5.084, 2.268, 12.179], [4.345, 6.148, 10.255], [0.984, 5.714, 10.721], [10.348, 5.186, 8.371], [2.503, 0.431, 9.939], [8.507, 7.241, 10.05], [9.706, 1.882, 8.092], [1.499, 1.288, 10.864], [8.269, 8.921, 13.271], [8.968, 5.716, 10.409], [5.014, 4.557, 7.887], [5.284, 0.84, 11.394], [10.426, 5.354, 6.756], [1.465, 5.712, 6.304], [0.92, 4.563, 14.779], [2.104, 9.397, 9.547], [2.702, 5.34, 8.582], [10.354, 3.39, 10.421], [10.083, 3.88, 6.2], [5.968, 9.56, 17.529], [9.359, 0.531, 8.926], [7.016, 2.098, 6.077], [4.957, 0.007, 6.178], [5.346, 5.989, 5.628], [6.513, 0.741, 8.546], [1.21, 9.049, 8.21], [5.143, 7.518, 6.238], [9.977, 2.309, 6.545], [7.011, 7.148, 10.683], [0.25, 9.514, 13.105], [1.198, 4.907, 13.212], [9.336, 6.486, 6.261], [7.905, 10.429, 8.565], [3.871, 0.327, 10.786], [2.366, 6.455, 7.455], [0.948, 1.643, 6.211], [5.998, 10.404, 12.453], [6.166, 1.127, 10.061], [7.331, 5.355, 7.325], [10.35, 7.084, 12.782], [8.602, 1.874, 5.737], [4.218, 3.553, 10.085], [1.222, 7.476, 8.0], [6.362, 3.542, 5.676], [3.753, 7.246, 7.101], [2.174, 0.802, 6.891], [3.88, 6.224, 11.832], [5.979, 4.816, 6.606], [10.334, 9.829, 8.485], [5.356, 10.391, 7.775], [4.13, 4.898, 9.203], [1.809, 9.721, 6.862], [2.532, 6.974, 12.234], [4.888, 3.716, 11.566], [3.577, 0.885, 6.07], [9.452, 0.936, 10.479], [6.282, 4.586, 11.451], [9.603, 8.522, 12.478], [8.545, 7.534, 8.456], [7.726, 5.786, 23.85], [7.796, 6.323, 20.349], [2.474, 6.905, 24.146], [2.447, 7.28, 22.046], [9.738, 4.703, 21.799], [9.476, 1.653, 24.147], [6.342, 4.091, 20.907], [7.724, 8.312, 23.657], [9.277, 2.938, 16.754], [4.224, 4.321, 25.246], [4.216, 3.064, 23.663], [5.975, 8.277, 25.609], [2.474, 1.656, 24.148], [6.156, 7.454, 18.768], [5.976, 6.903, 24.141], [4.224, 9.57, 25.244], [2.477, 5.471, 25.676], [9.038, 3.72, 19.686], [9.47, 9.791, 21.907], [0.721, 8.311, 23.66], [7.611, 8.305, 21.5], [2.562, 1.007, 20.174], [6.074, 2.615, 19.309], [5.978, 5.469, 25.67], [0.723, 3.062, 23.665], [2.567, 9.838, 21.306], [9.313, 6.29, 16.429], [5.976, 1.654, 24.146], [9.475, 3.026, 25.618], [2.472, 8.278, 25.616], [5.975, 0.218, 25.673], [2.476, 0.22, 25.674], [4.224, 0.539, 23.854], [7.724, 3.061, 23.662], [4.11, 5.289, 19.892], [9.74, 5.863, 19.946], [8.153, 3.501, 21.586], [0.886, 3.332, 21.619], [4.292, 8.68, 21.686], [7.065, 0.534, 15.269], [6.24, 4.512, 18.43], [0.724, 9.567, 25.245], [7.725, 9.566, 25.243], [9.476, 0.216, 25.674], [1.734, 0.429, 14.808], [0.203, 9.679, 19.651], [4.323, 1.904, 19.742], [9.223, 0.589, 20.418], [9.556, 7.296, 21.814], [7.726, 0.537, 23.856], [4.287, 8.62, 18.284], [2.349, 0.828, 16.756], [9.474, 8.275, 25.612], [0.635, 8.613, 21.462], [2.348, 1.921, 21.974], [7.726, 4.32, 25.242], [10.116, 7.92, 15.633], [9.474, 5.469, 25.672], [0.928, 7.073, 20.037], [0.726, 4.318, 25.249], [2.337, 8.05, 14.762], [5.974, 3.029, 25.614], [4.619, 6.117, 15.067], [0.726, 0.535, 23.855], [0.727, 5.784, 23.856], [2.474, 3.028, 25.619], [9.477, 6.902, 24.143], [4.216, 8.314, 23.66], [9.542, 2.009, 22.01], [4.224, 5.788, 23.855], [7.449, 1.765, 20.517], [5.965, 9.631, 21.603], [3.063, 10.294, 18.468], [6.734, 1.681, 17.557], [10.329, 2.027, 12.716], [7.926, 9.428, 19.829], [4.188, 0.953, 16.227], [9.746, 0.783, 15.227], [8.554, 1.152, 16.606], [10.058, 5.125, 17.949], [7.376, 6.582, 16.089], [3.402, 7.449, 17.151], [5.797, 0.522, 16.536], [10.37, 3.136, 18.333], [9.197, 7.585, 18.266], [6.226, 6.878, 14.63], [10.198, 9.117, 18.019], [2.352, 4.728, 22.005], [7.468, 8.706, 18.247], [6.922, 9.897, 13.81], [3.052, 6.667, 15.652], [0.972, 9.692, 16.89], [1.149, 2.994, 15.014], [7.403, 6.139, 13.266], [0.667, 1.944, 20.05], [1.882, 5.428, 15.74], [5.951, 8.678, 14.672], [0.883, 9.115, 14.898], [2.475, 5.898, 20.603], [8.653, 9.793, 17.298], [5.982, 5.748, 19.762], [5.864, 7.085, 21.88], [1.559, 2.351, 17.742], [9.894, 5.038, 15.086], [3.78, 7.756, 19.981], [0.476, 1.616, 14.232], [1.13, 4.547, 19.841], [9.431, 1.32, 18.43]]}, "run_times": ["melt and quench of 2 cells with the learned potential PET-MAD, 64 runs (180 atoms): 3,320 to 6,117 s each on 4 vCPUs (AMD EPYC, Intel Xeon).", "r²SCAN relaxation, 128 runs (180 atoms): 128 to 906 s each on 16 vCPUs (AMD EPYC, Intel Xeon).", "HSE06 single point, 4 runs (180 atoms): 454 to 671 s each on 16 vCPUs (AMD EPYC)."]}